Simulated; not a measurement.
{"material": "Ag(001) on Ti₂N(101) (anti-rutile structure)", "family": "metal films on conducting carbides and nitrides", "design": {"metal": "Ag(001)", "substrate": "Ti2N(101)"}, "interface": "Ag(001) on Ti₂N(101) (anti-rutile structure)", "metal_structure": "fcc", "model": "A clean film on a clean face, at 0 K. It is strained to a common cell with at least six of its atoms to a layer, and never to a smaller one or a multiple of that, even where the two lattices match, so it usually meets the face at many different sites. The work of adhesion is the work to part them, or twice the metal's surface energy if that is less. The contact angle follows from it by the Young–Dupré equation.", "method": "r²SCAN+rVV10 with PAW at 450 eV, in the DFT code. The learned potential PET-MAD searched for the face's reconstruction and the film's placing, and DFT relaxed the lowest that it found, with the ceramic's lower half held and the film's outer layers rigid. There is no dipole correction. Each material's crystal and surface energy, and an insulator's band edges, were calculated once beforehand, and aren't among this design's timed runs.", "check_against_measurements": {"summary": "The work of adhesion was compared with published wetting, mostly read at second hand (Samsonov 1980, Xiao 1996, Nicholas 1998, Frage 2002, and others). Nearly all is of liquid drops, whose works were divided by 0.78, the median ratio of the liquids' measured tensions to the calculated surface energies. Only six pairs on these crystals were scored, too few for a verdict. Changes between Ag, Cu, Co and Ni on TiN were 0.89 J/m² off, against 1.68 for predicting none. The one change of substrate was 2.7 J/m² off, against a single doubtful angle for Co on ZrN, so the least change is supported only for a change of metal. On TiN and TiC, Ag, Cu, Co and Sn came out 0.5 to 1.2 J/m² too high. Pairs that reacted in the laboratory or were disputed were left out, though some are allowed here, such as Co on TiC. The angle was not scored, and the height is unchecked. Those six are all on the rock salt structure. Two that were found later, Cu on Mo₂C and Ag on Ti₂SnC, were missed by 0.1 and 0.2 J/m². The second was calculated to wet fully, so its value is just twice silver's surface energy. The other structures are unchecked, as are films of Sb, Bi and compounds.", "properties": {"work of adhesion": {"bar": "missed, with an error in a change of 1.30 J/m² where at most 0.45 was allowed, on 4 independent changes where 8 were needed", "least_change_taken_as_resolved": "1.5 J/m²"}}}, "work_of_adhesion_J_per_m2": 2.41, "work_to_part_J_per_m2": 2.41, "work_to_part_before_sides_relax_J_per_m2": 2.66, "work_to_part_by_PET_MAD_J_per_m2": 1.98, "given_back_as_sides_relax_J_per_m2": {"film": 0.12, "ceramic": 0.12}, "contact_angle_degrees": 30, "metal_surface_energy_J_per_m2": 1.29, "ceramic_surface_energy_mean_of_both_faces_J_per_m2": 2.99, "first_layer_above_highest_ceramic_atom_angstrom": 2.05, "first_layer_to_nearest_ceramic_atom": {"Ag–Ti": {"least_angstrom": 2.72, "mean_angstrom": 2.83, "film_atoms": 10, "film_atoms_near_the_least": 9, "near_means_within_angstrom": 0.35}, "Ag–N": {"least_angstrom": 2.67, "mean_angstrom": 3.07, "film_atoms": 10, "film_atoms_near_the_least": 5, "near_means_within_angstrom": 0.35}}, "in_the_top_angstrom_of_a_cell_of_the_bare_face": "2 Ti and 2 N", "area_angstrom2": 85.3, "film_principal_strains": [0.0254, 0.0022], "angle_as_laid_between_film_shortest_in_plane_bond_and_face_shortest_repeat_degrees": 0.0, "k_mesh": [5, 2, 1], "crystals": ["Ti₂N is indexed in P42/mnm, with a = 4.925 Å, c = 3.019 Å, as DFT relaxed it. It started from the Crystallography Open Database's entry 1100031, which PET-MAD relaxed first."], "structure_relaxed_by_PET_MAD": {"cell_angstrom": [[-5.776, 0.0, 0.0], [0.0, -14.775, 0.0], [0.0, 0.0, 28.135]], "elements": ["Ti", "Ti", "Ti", "Ti", "Ti", "Ti", "N", "N", "N", "N", "N", "N", "Ti", "Ti", "Ti", "Ti", "Ti", "Ti", "Ti", "Ti", "Ti", "Ti", "Ti", "Ti", "N", "N", "N", "N", "N", "N", "Ti", "Ti", "Ti", "Ti", "Ti", "Ti", "Ti", "Ti", "Ti", "Ti", "Ti", "Ti", "N", "N", "N", "N", "N", "N", "Ti", "Ti", "Ti", "Ti", "Ti", "Ti", "Ti", "Ti", "Ti", "Ti", "Ti", "Ti", "N", "N", "N", "N", "N", "N", "Ti", "Ti", "Ti", "Ti", "Ti", "Ti", "Ag", "Ag", "Ag", "Ag", "Ag", "Ag", "Ag", "Ag", "Ag", "Ag", "Ag", "Ag", "Ag", "Ag", "Ag", "Ag", "Ag", "Ag", "Ag", "Ag", "Ag", "Ag", "Ag", "Ag", "Ag", "Ag", "Ag", "Ag", "Ag", "Ag", "Ag", "Ag", "Ag", "Ag", "Ag", "Ag", "Ag", "Ag", "Ag", "Ag"], "positions_angstrom": [[-4.244, -6.443, 5.503], [-4.244, -1.518, 5.503], [-4.244, -11.368, 5.503], [-1.361, -5.875, 5.5], [-1.361, -0.95, 5.5], [-1.361, -10.8, 5.5], [-0.214, -7.443, 5.941], [-0.214, -2.518, 5.941], [-0.214, -12.368, 5.941], [-3.103, -9.793, 5.941], [-3.103, -4.868, 5.941], [-3.103, -14.718, 5.941], [-1.957, -8.294, 6.743], [-1.957, -3.369, 6.743], [-1.957, -13.219, 6.743], [-4.846, -8.944, 6.745], [-4.846, -4.019, 6.745], [-4.846, -13.869, 6.745], [-0.134, -6.412, 7.863], [-0.134, -1.486, 7.863], [-0.134, -11.336, 7.863], [-3.022, -5.902, 7.863], [-3.022, -0.977, 7.863], [-3.022, -10.827, 7.863], [-1.834, -7.395, 8.602], [-1.834, -2.47, 8.602], [-1.834, -12.32, 8.602], [-4.722, -9.843, 8.602], [-4.722, -4.918, 8.602], [-4.722, -14.768, 8.602], [-3.486, -8.388, 9.362], [-3.486, -3.463, 9.362], [-3.486, -13.313, 9.362], [-0.598, -8.849, 9.362], [-0.598, -3.924, 9.362], [-0.598, -13.774, 9.362], [-1.751, -6.401, 10.423], [-1.755, -1.473, 10.413], [-1.753, -11.323, 10.424], [-4.643, -5.913, 10.421], [-4.643, -0.988, 10.413], [-4.639, -10.836, 10.426], [-3.41, -7.368, 11.187], [-3.413, -2.443, 11.176], [-3.41, -12.291, 11.191], [-0.521, -9.868, 11.191], [-0.524, -4.943, 11.186], [-0.524, -0.016, 11.176], [-5.081, -8.373, 11.927], [-5.084, -3.45, 11.909], [-5.078, -13.307, 11.923], [-2.192, -8.86, 11.931], [-2.195, -3.93, 11.919], [-2.192, -13.786, 11.912], [-3.3, -6.442, 13.054], [-3.322, -1.518, 13.037], [-3.304, -11.384, 13.076], [-0.422, -5.85, 13.065], [-0.428, -0.946, 13.035], [-0.408, -10.79, 13.063], [-5.036, -7.36, 13.769], [-5.04, -2.454, 13.734], [-5.026, -12.321, 13.76], [-2.143, -9.865, 13.776], [-2.14, -4.914, 13.751], [-2.152, -0.018, 13.738], [-0.892, -8.393, 14.402], [-0.935, -3.394, 14.383], [-0.913, -13.317, 14.366], [-3.781, -8.826, 14.391], [-3.818, -3.946, 14.362], [-3.804, -13.83, 14.393], [-5.287, -12.903, 16.73], [-5.29, -10.007, 16.42], [-5.251, -6.936, 16.465], [-5.324, -4.137, 16.672], [-5.194, -15.788, 16.189], [-8.202, -12.846, 16.618], [-8.149, -10.042, 16.544], [-8.172, -7.006, 16.338], [-8.189, -4.077, 16.754], [-8.074, -16.017, 16.22], [-6.743, -14.477, 18.507], [-6.728, -11.416, 18.608], [-6.71, -8.486, 18.472], [-6.746, -5.619, 18.594], [-6.71, -2.514, 18.535], [-3.812, -14.479, 18.506], [-3.848, -11.402, 18.607], [-3.828, -8.489, 18.474], [-3.842, -5.603, 18.599], [-3.864, -2.511, 18.528], [-5.286, -12.933, 20.597], [-5.286, -9.978, 20.597], [-5.286, -7.023, 20.597], [-5.286, -4.068, 20.597], [-5.286, -15.888, 20.597], [-8.174, -12.933, 20.597], [-8.174, -9.978, 20.597], [-8.174, -7.023, 20.597], [-8.174, -4.068, 20.597], [-8.174, -15.888, 20.597], [-6.73, -14.411, 22.634], [-6.73, -11.456, 22.634], [-6.73, -8.501, 22.634], [-6.73, -5.546, 22.634], [-6.73, -2.591, 22.634], [-3.842, -14.411, 22.634], [-3.842, -11.456, 22.634], [-3.842, -8.501, 22.634], [-3.842, -5.546, 22.634], [-3.842, -2.591, 22.634]]}, "structure_relaxed_by_DFT": {"cell_angstrom": [[-5.776, 0.0, 0.0], [0.0, -14.775, 0.0], [0.0, 0.0, 28.135]], "elements": ["Ti", "Ti", "Ti", "Ti", "Ti", "Ti", "N", "N", "N", "N", "N", "N", "Ti", "Ti", "Ti", "Ti", "Ti", "Ti", "Ti", "Ti", "Ti", "Ti", "Ti", "Ti", "N", "N", "N", "N", "N", "N", "Ti", "Ti", "Ti", "Ti", "Ti", "Ti", "Ti", "Ti", "Ti", "Ti", "Ti", "Ti", "N", "N", "N", "N", "N", "N", "Ti", "Ti", "Ti", "Ti", "Ti", "Ti", "Ti", "Ti", "Ti", "Ti", "Ti", "Ti", "N", "N", "N", "N", "N", "N", "Ti", "Ti", "Ti", "Ti", "Ti", "Ti", "Ag", "Ag", "Ag", "Ag", "Ag", "Ag", "Ag", "Ag", "Ag", "Ag", "Ag", "Ag", "Ag", "Ag", "Ag", "Ag", "Ag", "Ag", "Ag", "Ag", "Ag", "Ag", "Ag", "Ag", "Ag", "Ag", "Ag", "Ag", "Ag", "Ag", "Ag", "Ag", "Ag", "Ag", "Ag", "Ag", "Ag", "Ag", "Ag", "Ag"], "positions_angstrom": [[-4.244, -6.443, 5.503], [-4.244, -1.518, 5.503], [-4.244, -11.368, 5.503], [-1.361, -5.875, 5.5], [-1.361, -0.95, 5.5], [-1.361, -10.8, 5.5], [-0.214, -7.443, 5.941], [-0.214, -2.518, 5.941], [-0.214, -12.368, 5.941], [-3.103, -9.793, 5.941], [-3.103, -4.868, 5.941], [-3.103, -14.718, 5.941], [-1.957, -8.294, 6.743], [-1.957, -3.369, 6.743], [-1.957, -13.219, 6.743], [-4.846, -8.944, 6.745], [-4.846, -4.019, 6.745], [-4.846, -13.869, 6.745], [-0.134, -6.412, 7.863], [-0.134, -1.486, 7.863], [-0.134, -11.336, 7.863], [-3.022, -5.902, 7.863], [-3.022, -0.977, 7.863], [-3.022, -10.827, 7.863], [-1.834, -7.395, 8.602], [-1.834, -2.47, 8.602], [-1.834, -12.32, 8.602], [-4.722, -9.843, 8.602], [-4.722, -4.918, 8.602], [-4.722, -14.768, 8.602], [-3.486, -8.388, 9.362], [-3.486, -3.463, 9.362], [-3.486, -13.313, 9.362], [-0.598, -8.849, 9.362], [-0.598, -3.924, 9.362], [-0.598, -13.774, 9.362], [-1.762, -6.4, 10.421], [-1.762, -1.473, 10.414], [-1.76, -11.324, 10.426], [-4.649, -5.914, 10.424], [-4.651, -0.989, 10.413], [-4.65, -10.836, 10.424], [-3.418, -7.368, 11.191], [-3.425, -2.443, 11.174], [-3.423, -12.291, 11.187], [-0.53, -9.87, 11.194], [-0.537, -4.945, 11.183], [-0.535, -0.018, 11.175], [-5.086, -8.382, 11.922], [-5.095, -3.456, 11.898], [-5.092, -13.31, 11.907], [-2.198, -8.854, 11.921], [-2.206, -3.927, 11.902], [-2.203, -13.78, 11.903], [-3.32, -6.423, 13.049], [-3.333, -1.506, 13.021], [-3.328, -11.363, 13.051], [-0.442, -5.87, 13.044], [-0.441, -0.958, 13.021], [-0.432, -10.811, 13.056], [-5.041, -7.355, 13.773], [-5.044, -2.455, 13.728], [-5.029, -12.325, 13.75], [-2.149, -9.872, 13.774], [-2.142, -4.907, 13.742], [-2.157, -0.016, 13.737], [-0.91, -8.407, 14.396], [-0.942, -3.414, 14.38], [-0.915, -13.356, 14.373], [-3.794, -8.811, 14.392], [-3.817, -3.903, 14.366], [-3.818, -13.813, 14.389], [-5.268, -12.891, 16.685], [-5.293, -10.03, 16.367], [-5.256, -6.928, 16.398], [-5.294, -4.13, 16.648], [-5.283, -15.744, 16.122], [-8.183, -12.857, 16.594], [-8.148, -10.051, 16.486], [-8.178, -7.003, 16.294], [-8.162, -4.109, 16.713], [-8.162, -16.091, 16.125], [-6.744, -14.484, 18.417], [-6.714, -11.412, 18.531], [-6.713, -8.488, 18.393], [-6.726, -5.628, 18.52], [-6.704, -2.505, 18.448], [-3.812, -14.492, 18.423], [-3.835, -11.401, 18.531], [-3.835, -8.495, 18.393], [-3.825, -5.618, 18.521], [-3.854, -2.511, 18.442], [-5.276, -12.934, 20.472], [-5.276, -9.979, 20.472], [-5.276, -7.024, 20.472], [-5.276, -4.069, 20.472], [-5.276, -15.889, 20.472], [-8.165, -12.934, 20.472], [-8.165, -9.979, 20.472], [-8.165, -7.024, 20.472], [-8.165, -4.069, 20.472], [-8.165, -15.889, 20.472], [-6.721, -14.412, 22.509], [-6.721, -11.456, 22.509], [-6.721, -8.502, 22.509], [-6.721, -5.547, 22.509], [-6.721, -2.592, 22.509], [-3.832, -14.412, 22.509], [-3.832, -11.456, 22.509], [-3.832, -8.502, 22.509], [-3.832, -5.547, 22.509], [-3.832, -2.592, 22.509]]}, "run_times": ["search of a film's placings with PET-MAD (112 atoms): 57 s on 16 vCPUs (AMD EPYC).", "r²SCAN+rVV10 relaxation of a slab, 5 runs (40 to 112 atoms): 55 to 329 s each on 16 vCPUs (AMD EPYC)."]}